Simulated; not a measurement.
{"formula": "KRh2As2", "space_group": "I4/mmm", "property": "orbital make-up of the electronic states", "method": {"name": "r²SCAN, with Löwdin's projections of the states", "program": "our DFT code", "known_error": "In our tests on 61 crystals, our DFT code and VASP agreed within 0.05 eV on a centre and 1 point on a share nine times in ten, but another choice of orbitals often changes a share by 10 to 60% of itself, and typically moves a centre by 0.1 eV, or by 0.3 for an early metal's d and 0.7 for a metal's p."}, "notes": ["Our DFT code projects the states on free atoms' orbitals, made orthogonal by Löwdin's method, and our own script averages over energy, so counts and shares are approximate.", "A shell's centre is the mean energy of the middle 80% of its filled states, over all its element's atoms, and its marks are the means around their 10% and 90% points. Its count includes its share of the bonds, so a formally empty shell has one too.", "Energies are from the Fermi level, and states are counted down to −12 eV, or −17 for K 3p, As 4s and As 4p. A shell may have gaps between its marks, so its centre is a mean and needn't be a level. Weight in a distant band can pull a mark far out, and the centre too.", "Densities of states are of both spins, and are converged to about 5%, except beside narrow peaks and in dips. Those at the Fermi level are averaged over about 0.1 eV, so beside a steep edge they take in its tail.", "The empty d shell of K isn't projected on, though those of Ca, Sr and Ba are. So the other atoms' figures take in part of that weight, and can read up to about a fifth higher than they would beside one of those three.", "The rest of the states lies in shells that aren't named, such as most elements' outer s, or in no orbital, as between the atoms. Most metals' empty p shells aren't projected on, so their neighbours' counts and shares take in part of that weight."], "values": {"filled_shells": {"K 3p": {"electrons_per_atom": 6.0, "centre_eV": -15.34, "lower_mark_eV": -15.5, "upper_mark_eV": -15.3}, "Rh 4d": {"electrons_per_atom": 8.2, "centre_eV": -3.5, "lower_mark_eV": -5.6, "upper_mark_eV": -1.8}, "As 4s": {"electrons_per_atom": 1.7, "centre_eV": -11.96, "lower_mark_eV": -12.7, "upper_mark_eV": -6.6}, "As 4p": {"electrons_per_atom": 3.6, "centre_eV": -4.21, "lower_mark_eV": -5.9, "upper_mark_eV": -1.4}}, "states_at_the_fermi_level_per_eV_per_atom": 0.29, "mean_states_per_eV_per_atom_in_ranges_from_the_fermi_level": {"−1.5 to 0 eV": 0.23, "−0.3 to 0 eV": 0.23, "0 to 0.3 eV": 0.42, "0 to 1.5 eV": 0.69}, "shares_at_the_fermi_level_percent": {"Rh 4d": 46, "As 4p": 43, "As 4s": 1, "the rest": 10}, "states_at_the_fermi_level_per_eV_per_atom_of_its_element": {"Rh 4d": 0.34, "As 4s": 0.006, "As 4p": 0.32}}, "structure": {"cell": {"a": 3.997, "c": 13.425}, "sites": [["K", "2a", 0, 0, 0], ["Rh", "4d", 0, 0.5, 0.25], ["As", "4e", 0, 0, 0.3524]], "relaxed_in": "r²SCAN", "starting_structure": "a calculated one from the Materials Project"}, "ground_state": {"method": "r²SCAN", "program": "our DFT code", "energy_above_hull_meV_per_atom": 0, "magnetic_order": "none"}, "notes_on_the_results": {"notes": ["Within 1.5 eV of the Fermi level the density of states, per eV and atom and averaged over about 0.1 eV, is highest (1.10) at +0.45 eV. It stays above half of that from +0.23 to +1.48 eV. Within 1.5 eV of the Fermi level it is lowest (0.16) at −0.50 eV."]}, "run_times": {"this_property": ["Our DFT code, r²SCAN single point with density of states (5 atoms, 9×9×9 k-mesh, 17×17×17 k-mesh for the density of states): 11 s on 16 vCPUs (AMD EPYC)."]}}